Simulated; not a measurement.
{"formula": "Ti2NbFe3", "space_group": "P4/mmm", "property": "orbital make-up of the electronic states", "method": {"name": "r²SCAN, with Löwdin's projections of the states", "program": "our DFT code", "known_error": "In our tests on 61 crystals, our DFT code and VASP agreed within 0.05 eV on a centre and 1 point on a share nine times in ten, but another choice of orbitals often changes a share by 10 to 60% of itself, and typically moves a centre by 0.1 eV, or by 0.3 for an early metal's d and 0.7 for a metal's p."}, "notes": ["Our DFT code projects the states on free atoms' orbitals, made orthogonal by Löwdin's method, and our own script averages over energy, so counts and shares are approximate.", "A shell's centre is the mean energy of the middle 80% of its filled states, over all its element's atoms, and its marks are the means around their 10% and 90% points. Its count includes its share of the bonds, so a formally empty shell has one too.", "Energies are from the Fermi level, and states are counted down to −12 eV, or −17 for Ti 3d and Nb 4d. A shell may have gaps between its marks, so its centre is a mean and needn't be a level. Weight in a distant band can pull a mark far out, and the centre too.", "Densities of states are of both spins, and are converged to about 5%, except beside narrow peaks and in dips. Those at the Fermi level are averaged over about 0.1 eV, so beside a steep edge they take in its tail.", "The rest of the states lies in shells that aren't named, such as most elements' outer s, or in no orbital, as between the atoms. Most metals' empty p shells aren't projected on, so their neighbours' counts and shares take in part of that weight.", "The remaining notes are on the crystal's structure and ground state.", "r²SCAN puts the magnetic metals Cr, Fe and Co too low in energy beside many of their compounds, so one that has been made can seem unstable, most of all where that element is among its competing phases.", "r²SCAN can give a metal moments that are too large, or that the real one lacks, and can choose the wrong order."], "structure": {"cell": {"a": 3.028, "c": 9.095}, "sites": [["Ti", "2g", 0, 0, 0.3367], ["Nb", "1a", 0, 0, 0], ["Fe", "1d", 0.5, 0.5, 0.5], ["Fe", "2h", 0.5, 0.5, 0.1699]], "relaxed_in": "r²SCAN", "starting_structure": "a calculated one from the Alexandria database"}, "values": {"filled_shells": {"Ti 3d": {"electrons_per_atom": 2.9, "centre_eV": -1.95, "lower_mark_eV": -3.7, "upper_mark_eV": -0.5}, "Nb 4d": {"electrons_per_atom": 4.3, "centre_eV": -2.7, "lower_mark_eV": -4.4, "upper_mark_eV": -0.7}, "Fe 3d": {"electrons_per_atom": 6.8, "centre_eV": -2.14, "lower_mark_eV": -3.6, "upper_mark_eV": -0.7}}, "states_at_the_fermi_level_per_eV_per_atom": 0.79, "mean_states_per_eV_per_atom_in_ranges_from_the_fermi_level": {"−1.5 to 0 eV": 1.13, "−0.3 to 0 eV": 0.72, "0 to 0.3 eV": 0.77, "0 to 1.5 eV": 0.83}, "shares_at_the_fermi_level_percent": {"Fe 3d": 48, "Ti 3d": 18, "Nb 4d": 18, "the rest": 16}, "states_at_the_fermi_level_per_eV_per_atom_of_its_element": {"Ti 3d": 0.43, "Nb 4d": 0.85, "Fe 3d": 0.75}}, "ground_state": {"method": "r²SCAN", "program": "our DFT code", "energy_above_hull_meV_per_atom": 71, "magnetic_order": "ferrimagnetic"}, "notes_on_the_results": {"notes": ["Within 1.5 eV of the Fermi level the density of states, per eV and atom and averaged over about 0.1 eV, is highest (1.35) at the lower end of that range. Within 1.5 eV of the Fermi level it is lowest (0.52) at +0.50 eV."]}, "run_times": {"this_property": ["Our DFT code, r²SCAN single point with density of states (6 atoms, 576 k-points, 3,872-point k-mesh for the density of states, spin-polarised): 41 s on 16 vCPUs (Intel Xeon)."]}}